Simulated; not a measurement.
{"formula": "Fe2IrPt", "space_group": "Cmmm", "property": "magnetic ground state among collinear orders", "method": {"name": "r²SCAN", "program": "dft", "known_error": "On metals of V to Ni other than oxides and halides in our tests, it told rightly whether a magnet has a net moment or is an antiferromagnet in 82 of 96, made strong magnets' net moments 14% too large on average, and gave moments to 13 of 22 that have no magnetic order. Its competing phases and elements may have used any of our builds. Put on one zero, their energies agreed within 0.13 meV per atom in nine of ten, but about one magnetic run in fifty ended in another state."}, "notes": ["The moments are spins alone, and a site's is that within a sphere whose radius is about 0.4 of its atom's shortest bond.", "The values with spin–orbit coupling rest on a further run, with no atom moved and the spins started along c. All the others leave it out.", "r²SCAN puts the magnetic metals Cr, Fe and Co too low in energy beside many of their compounds, so one that has been made can seem unstable, most of all where that element is among its competing phases.", "Plain r²SCAN's moments in the antiferromagnetic metals that we tested were about right where the measured ones are large, but 1 to 2 μB too high where those are about 2 μB or less. Plain r²SCAN also gives moments, small or large, to many metals that have no magnetic order."], "caution": "Some of these results are doubtful; see the notes after them.", "structure": {"cell": {"a": 5.576, "b": 7.002, "c": 2.789}, "sites": [["Fe", "4e", 0.25, 0.25, 0], ["Ir", "2c", 0.5, 0, 0.5], ["Pt", "2d", 0, 0, 0.5]], "relaxed_in": "r²SCAN", "starting_structure": "a calculated one from the Alexandria database"}, "values": {"magnetic_order": "antiferromagnetic", "kind_of_order_is_decided_in_this_method": true, "net_moment_μB_per_formula_unit": 0.0, "site_moments_μB": {"Fe": [3.3, -3.3]}, "with_spin_orbit": {"sizes_of_spin_moments_μB": {"Fe": 3.29}}, "without_it_on_the_same_k_points": {"sizes_of_spin_moments_μB": {"Fe": 3.3}}, "list_of_orders": [{"order": "the ground state's order (spins opposed in all of the Fe–Fe pairs at 2.81 Å and all at 3.49 Å)", "energy_meV_per_magnetic_atom": -119}, {"order": "spins opposed in half of the Fe–Fe pairs at 2.81 Å and none at 3.49 Å", "energy_meV_per_magnetic_atom": -105}, {"order": "spins opposed in none of the Fe–Fe pairs at 2.81 Å and all at 3.49 Å", "energy_meV_per_magnetic_atom": -37}, {"order": "parallel spins", "energy_meV_per_magnetic_atom": 0}]}, "ground_state": {"method": "r²SCAN", "program": "dft", "energy_above_hull_meV_per_atom": 13}, "notes_on_the_results": {"notes": ["By their coarse meshes of k-points, the list's energies can be several meV off.", "Spins are opposed in all of the Fe–Fe pairs at 2.79 Å and in all at 3.50 Å.", "This is the lowest state found from 11 collinear starts. The list's distances and energies, per Fe, are from rougher runs with fewer k-points, on the structure relaxed from parallel spins. With the two compared states relaxed and with the full k-points, this state lies 129 meV per Fe below parallel spins. The list leaves out further states, from −89 up."]}}